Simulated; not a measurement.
{"formula": "Rb2HfBr4F2", "space_group": "C2/m", "property": "orbital make-up of the electronic states", "method": {"name": "r²SCAN+rVV10, with Löwdin's projections of the states", "program": "our DFT code", "known_error": "In our tests on 61 crystals, our DFT code and VASP agreed within 0.05 eV on a centre and 1 point on a share nine times in ten, but another choice of orbitals often changes a share by 10 to 60% of itself, and typically moves a centre by 0.1 eV, or by 0.3 for an early metal's d and 0.7 for a metal's p."}, "notes": ["Our DFT code projects the states on free atoms' orbitals, made orthogonal by Löwdin's method, and our own script averages over energy, so counts and shares are approximate.", "A shell's centre is the mean energy of the middle 80% of its filled states, over all its element's atoms, and its marks are the means around their 10% and 90% points. Its count includes its share of the bonds, so a formally empty shell has one too.", "What a shell has below the lowest energy that is counted, as in the 2s bands of N, O and F, is left out, so its count can be short.", "Energies are from the valence-band top, and states are counted down to −12 eV, or −17 for Rb 4p. A shell may have gaps between its marks, so its centre is a mean and needn't be a level. Weight in a distant band can pull a mark far out, and the centre too.", "The shares of the highest filled and the lowest empty state are means over any states that are degenerate with them. Those within 0.3 eV can differ, since a flatter band nearby can outweigh that state.", "The rest of the states lies in shells that aren't named, such as most elements' outer s, or in no orbital, as between the atoms. Most metals' empty p shells aren't projected on, so their neighbours' counts and shares take in part of that weight.", "These states are calculated without spin–orbit coupling, which would split Br 4p, Hf 5d and Rb 4p.", "The remaining notes are on the crystal's structure and ground state.", "The gap of a halide in r²SCAN+rVV10 is typically 25 to 35% too narrow, by our tests."], "values": {"filled_shells": {"Rb 4p": {"electrons_per_atom": 6.0, "centre_eV": -9.24, "lower_mark_eV": -9.3, "upper_mark_eV": -9.2}, "Hf 5d": {"electrons_per_atom": 1.8, "centre_eV": -3.09, "lower_mark_eV": -4.5, "upper_mark_eV": -1.6}, "Br 4p": {"electrons_per_atom": 5.5, "centre_eV": -1.42, "lower_mark_eV": -2.9, "upper_mark_eV": -0.4}, "F 2p": {"electrons_per_atom": 5.6, "centre_eV": -3.73, "lower_mark_eV": -4.9, "upper_mark_eV": -2.8}}, "shares_within_0.3_eV_of_the_valence_band_top_percent": {"Br 4p": 96, "F 2p": 2, "Hf 5d": 2, "the rest": 1}, "shares_within_0.3_eV_of_the_conduction_band_bottom_percent": {"Hf 5d": 78, "Br 4p": 14, "the rest": 8}, "shares_of_the_highest_filled_state_percent": {"Br 4p": 100}, "shares_of_the_lowest_empty_state_percent": {"Hf 5d": 76, "Br 4p": 15, "the rest": 8}}, "structure": {"cell": {"a": 11.703, "b": 7.529, "c": 5.843, "beta": 102.88}, "sites": [["Rb", "4i", 0.3283, 0, 0.6674], ["Hf", "2a", 0, 0, 0], ["Br", "8j", 0.0999, 0.2502, 0.799], ["F", "4i", 0.1366, 0, 0.267]], "relaxed_in": "r²SCAN+rVV10", "starting_structure": "a calculated one from the Alexandria database"}, "ground_state": {"method": "r²SCAN+rVV10", "program": "our DFT code", "energy_above_hull_meV_per_atom": 52, "magnetic_order": "none"}, "notes_on_the_results": {"notes": ["The highest energy at which Rb 4p holds most of the states is −9.16 eV, and the next band begins 4.10 eV above that."]}, "run_times": {"this_property": ["Our DFT code, r²SCAN+rVV10 single point with density of states (9 atoms, 80 k-points, 810-point k-mesh for the density of states): 27 s on 16 vCPUs (Intel Xeon)."]}}